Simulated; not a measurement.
{"material": "Ag(111) on Ti-ended Ti₃AlC₂(0001) (312 MAX structure)", "family": "metal films on conducting carbides and nitrides", "design": {"metal": "Ag(111)", "substrate": "Ti3AlC2(0001):Ti"}, "interface": "Ag(111) on Ti-ended Ti₃AlC₂(0001) (312 MAX structure)", "metal_structure": "fcc", "model": "A clean film on a clean face, at 0 K. It is strained to a common cell with at least six of its atoms to a layer, and never to a smaller one or a multiple of that, even where the two lattices match, so it usually meets the face at many different sites. The work of adhesion is the work to part them, or twice the metal's surface energy if that is less. The contact angle follows from it by the Young–Dupré equation.", "method": "r²SCAN+rVV10 with PAW at 450 eV, in the DFT code. The learned potential PET-MAD searched for the face's reconstruction and the film's placing, and DFT relaxed the lowest that it found, with the ceramic's lower half held and the film's outer layers rigid. There is no dipole correction. Each material's crystal and surface energy, and an insulator's band edges, were calculated once beforehand, and aren't among this design's timed runs.", "check_against_measurements": {"summary": "The work of adhesion was compared with published wetting, mostly read at second hand (Samsonov 1980, Xiao 1996, Nicholas 1998, Frage 2002, and others). Nearly all is of liquid drops, whose works were divided by 0.78, the median ratio of the liquids' measured tensions to the calculated surface energies. Only six pairs on these crystals were scored, too few for a verdict. Changes between Ag, Cu, Co and Ni on TiN were 0.89 J/m² off, against 1.68 for predicting none. The one change of substrate was 2.7 J/m² off, against a single doubtful angle for Co on ZrN, so the least change is supported only for a change of metal. On TiN and TiC, Ag, Cu, Co and Sn came out 0.5 to 1.2 J/m² too high. Pairs that reacted in the laboratory or were disputed were left out, though some are allowed here, such as Co on TiC. The angle was not scored, and the height is unchecked. Those six are all on the rock salt structure. Two that were found later, Cu on Mo₂C and Ag on Ti₂SnC, were missed by 0.1 and 0.2 J/m². The second was calculated to wet fully, so its value is just twice silver's surface energy. The other structures are unchecked, as are films of Sb, Bi and compounds.", "properties": {"work of adhesion": {"bar": "missed, with an error in a change of 1.30 J/m² where at most 0.45 was allowed, on 4 independent changes where 8 were needed", "least_change_taken_as_resolved": "1.5 J/m²"}}}, "warnings": ["This face's ending names its highest atoms, or an ionic crystal's highest cation, which needn't make up its whole outer plane."], "work_of_adhesion_J_per_m2": 2.48, "work_to_part_J_per_m2": 3.23, "work_to_part_before_sides_relax_J_per_m2": 3.3, "work_to_part_by_PET_MAD_J_per_m2": 2.93, "given_back_as_sides_relax_J_per_m2": {"film": 0.06, "ceramic": 0.01}, "contact_angle_degrees": 0, "metal_surface_energy_J_per_m2": 1.24, "ceramic_surface_energy_mean_of_both_faces_J_per_m2": 2.29, "first_layer_above_highest_ceramic_atom_angstrom": 2.44, "first_layer_to_nearest_ceramic_atom": {"Ag–Ti": {"least_angstrom": 2.63, "mean_angstrom": 2.75, "film_atoms": 13, "film_atoms_near_the_least": 13, "near_means_within_angstrom": 0.35}, "Ag–C": {"least_angstrom": 3.46, "mean_angstrom": 3.67, "film_atoms": 13, "film_atoms_near_the_least": 11, "near_means_within_angstrom": 0.35}, "Ag–Al": {"least_angstrom": 9.38, "mean_angstrom": 9.5, "film_atoms": 13, "film_atoms_near_the_least": 13, "near_means_within_angstrom": 0.35}}, "in_the_top_angstrom_of_a_cell_of_the_bare_face": "1 Ti", "area_angstrom2": 97.6, "film_principal_strains": [0.0215, 0.0215], "angle_as_laid_between_film_shortest_in_plane_bond_and_face_shortest_repeat_degrees": 16.1, "k_mesh": [3, 3, 1], "crystals": ["Ti₃AlC₂ is indexed in P63/mmc, with a = 3.064 Å, c = 18.600 Å, as DFT relaxed it. It started from the Materials Project's entry mp-3747, which PET-MAD relaxed first."], "structure_relaxed_by_PET_MAD": {"cell_angstrom": [[0.0, 10.614, 0.0], [-9.192, 5.307, 0.0], [0.0, 0.0, 36.834]], "elements": ["Ti", "Ti", "Ti", "Ti", "Ti", "Ti", "Ti", "Ti", "Ti", "Ti", "Ti", "Ti", "C", "C", "C", "C", "C", "C", "C", "C", "C", "C", "C", "C", "Ti", "Ti", "Ti", "Ti", "Ti", "Ti", "Ti", "Ti", "Ti", "Ti", "Ti", "Ti", "C", "C", "C", "C", "C", "C", "C", "C", "C", "C", "C", "C", "Ti", "Ti", "Ti", "Ti", "Ti", "Ti", "Ti", "Ti", "Ti", "Ti", "Ti", "Ti", "Al", "Al", "Al", "Al", "Al", "Al", "Al", "Al", "Al", "Al", "Al", "Al", "Ti", "Ti", "Ti", "Ti", "Ti", "Ti", "Ti", "Ti", "Ti", "Ti", "Ti", "Ti", "C", "C", "C", "C", "C", "C", "C", "C", "C", "C", "C", "C", "Ti", "Ti", "Ti", "Ti", "Ti", "Ti", "Ti", "Ti", "Ti", "Ti", "Ti", "Ti", "C", "C", "C", "C", "C", "C", "C", "C", "C", "C", "C", "C", "Ti", "Ti", "Ti", "Ti", "Ti", "Ti", "Ti", "Ti", "Ti", "Ti", "Ti", "Ti", "Al", "Al", "Al", "Al", "Al", "Al", "Al", "Al", "Al", "Al", "Al", "Al", "Ag", "Ag", "Ag", "Ag", "Ag", "Ag", "Ag", "Ag", "Ag", "Ag", "Ag", "Ag", "Ag", "Ag", "Ag", "Ag", "Ag", "Ag", "Ag", "Ag", "Ag", "Ag", "Ag", "Ag", "Ag", "Ag", "Ag", "Ag", "Ag", "Ag", "Ag", "Ag", "Ag", "Ag", "Ag", "Ag", "Ag", "Ag", "Ag", "Ag", "Ag", "Ag", "Ag", "Ag", "Ag", "Ag", "Ag", "Ag", "Ag", "Ag", "Ag", "Ag"], "positions_angstrom": [[-1.577, 6.216, 21.781], [-9.15, 8.875, 21.796], [-6.13, 8.856, 21.802], [-1.505, 0.882, 21.801], [-7.654, 6.187, 21.803], [-4.636, 6.15, 21.796], [-9.22, 14.177, 21.805], [-6.137, 3.514, 21.803], [-3.045, 3.487, 21.787], [-7.666, 11.538, 21.799], [-4.59, 11.476, 21.797], [-3.111, 8.85, 21.805], [-9.216, 12.394, 20.752], [-7.651, 9.753, 20.729], [-4.61, 9.727, 20.71], [-9.179, 7.09, 20.748], [-6.132, 7.074, 20.738], [-3.101, 7.074, 20.74], [-7.668, 4.416, 20.747], [-4.594, 4.389, 20.748], [-1.529, 4.425, 20.764], [-6.128, 12.374, 20.729], [-3.056, 1.747, 20.727], [-1.555, 9.732, 20.739], [-7.672, 13.268, 19.436], [-6.134, 10.616, 19.43], [-3.066, 10.612, 19.431], [-7.658, 7.963, 19.435], [-4.606, 7.954, 19.432], [-1.548, 7.965, 19.435], [-6.133, 5.296, 19.435], [-3.072, 5.298, 19.434], [-9.199, 10.621, 19.435], [-4.599, 2.644, 19.432], [-1.526, 2.655, 19.435], [-9.196, 5.31, 19.436], [-1.541, 6.19, 18.139], [-0.002, 3.539, 18.138], [-6.134, 8.843, 18.128], [-1.533, 0.883, 18.135], [-7.664, 6.188, 18.139], [-4.604, 6.183, 18.136], [-0.008, 8.845, 18.139], [-6.134, 3.533, 18.137], [-3.066, 3.533, 18.137], [-7.668, 11.5, 18.133], [-4.6, 11.495, 18.126], [-3.072, 8.841, 18.13], [-0.01, 7.076, 17.062], [-7.668, 9.729, 17.059], [-4.602, 9.726, 17.056], [-0.003, 1.768, 17.062], [-6.135, 7.071, 17.06], [-3.072, 7.07, 17.06], [-7.667, 4.42, 17.062], [-4.601, 4.417, 17.061], [-1.537, 4.421, 17.062], [-6.135, 12.381, 17.058], [-3.066, 1.767, 17.059], [-1.538, 9.727, 17.059], [-7.666, 13.269, 14.768], [-6.133, 10.615, 14.766], [-3.067, 10.614, 14.766], [-7.664, 7.961, 14.768], [-4.601, 7.959, 14.767], [-1.537, 7.96, 14.768], [-6.133, 5.306, 14.768], [-3.068, 5.306, 14.768], [-0.006, 5.309, 14.768], [-4.6, 2.654, 14.767], [-1.535, 2.655, 14.768], [-0.004, 0.001, 14.768], [0.0, 7.076, 12.473], [-7.66, 9.729, 12.473], [-4.596, 9.729, 12.473], [0.0, 1.769, 12.473], [-6.128, 7.076, 12.473], [-3.064, 7.076, 12.473], [-7.66, 4.422, 12.473], [-4.596, 4.422, 12.473], [-1.532, 4.422, 12.473], [-6.128, 12.383, 12.473], [-3.064, 1.769, 12.473], [-1.532, 9.729, 12.473], [-1.532, 6.191, 11.401], [-0.0, 3.538, 11.401], [-6.128, 8.845, 11.401], [-1.532, 11.498, 11.401], [-7.66, 6.191, 11.401], [-4.596, 6.191, 11.401], [-0.0, 8.845, 11.401], [-6.128, 14.152, 11.401], [-3.064, 3.538, 11.401], [-7.66, 11.498, 11.401], [-4.596, 11.498, 11.401], [-3.064, 8.845, 11.401], [-7.66, 13.267, 10.104], [-6.128, 10.614, 10.104], [-3.064, 10.614, 10.104], [-7.66, 7.96, 10.104], [-4.596, 7.96, 10.104], [-1.532, 7.96, 10.104], [-6.128, 5.307, 10.104], [-3.064, 5.307, 10.104], [-0.0, 5.307, 10.104], [-4.596, 2.653, 10.104], [-1.532, 2.653, 10.104], [-0.0, -0.0, 10.104], [-0.0, 7.076, 8.824], [-7.66, 9.729, 8.824], [-4.596, 9.729, 8.824], [-0.0, 1.769, 8.824], [-6.128, 7.076, 8.824], [-3.064, 7.076, 8.824], [-7.66, 4.422, 8.824], [-4.596, 4.422, 8.824], [-1.532, 4.422, 8.824], [-6.128, 12.383, 8.824], [-3.064, 1.769, 8.824], [-1.532, 9.729, 8.824], [-1.532, 6.191, 7.735], [-0.0, 3.538, 7.735], [-6.128, 8.845, 7.735], [-1.532, 11.498, 7.735], [-7.66, 6.191, 7.735], [-4.596, 6.191, 7.735], [-0.0, 8.845, 7.735], [-6.128, 14.152, 7.735], [-3.064, 3.538, 7.735], [-7.66, 11.498, 7.735], [-4.596, 11.498, 7.735], [-3.064, 8.845, 7.735], [-7.66, 13.267, 5.5], [-6.128, 10.614, 5.5], [-3.064, 10.614, 5.5], [-7.66, 7.96, 5.5], [-4.596, 7.96, 5.5], [-1.532, 7.96, 5.5], [-6.128, 5.307, 5.5], [-3.064, 5.307, 5.5], [-0.0, 5.307, 5.5], [-4.596, 13.267, 5.5], [-1.532, 2.653, 5.5], [-0.0, 10.614, 5.5], [-3.955, 17.63, 24.279], [-3.462, 14.822, 24.334], [-2.806, 11.711, 24.244], [-1.778, 19.407, 24.241], [-1.093, 16.516, 24.382], [-6.998, 18.247, 24.226], [-6.206, 15.553, 24.205], [-5.474, 12.636, 24.235], [-4.787, 20.327, 24.229], [-0.77, 13.637, 24.304], [-9.074, 16.167, 24.197], [-8.188, 23.882, 24.224], [-7.599, 20.956, 24.27], [-3.571, 19.125, 26.64], [-2.883, 16.271, 26.669], [-2.266, 13.363, 26.651], [-1.492, 10.521, 26.6], [-0.733, 18.266, 26.644], [-6.415, 19.859, 26.633], [-5.711, 17.056, 26.604], [-5.064, 14.202, 26.633], [-4.346, 21.941, 26.633], [-9.24, 20.636, 26.675], [-8.568, 17.819, 26.613], [-7.85, 14.994, 26.587], [-7.136, 22.716, 26.616], [-3.138, 20.706, 28.981], [-2.431, 17.848, 28.981], [-1.724, 14.99, 28.981], [-1.016, 12.133, 28.981], [-0.309, 9.275, 28.981], [-5.966, 21.522, 28.981], [-5.259, 18.664, 28.981], [-4.552, 15.807, 28.981], [-3.845, 12.949, 28.981], [-8.794, 22.338, 28.981], [-8.087, 19.481, 28.981], [-7.38, 16.623, 28.981], [-6.673, 13.766, 28.981], [-4.08, 17.44, 31.334], [-3.373, 14.582, 31.334], [-2.666, 11.725, 31.334], [-1.959, 19.481, 31.334], [-1.252, 16.623, 31.334], [-6.909, 18.256, 31.334], [-6.202, 15.399, 31.334], [-5.494, 12.541, 31.334], [-4.787, 20.297, 31.334], [-0.545, 13.766, 31.334], [-9.03, 16.215, 31.334], [-8.323, 23.971, 31.334], [-7.616, 21.114, 31.334]]}, "structure_relaxed_by_DFT": {"cell_angstrom": [[0.0, 10.614, 0.0], [-9.192, 5.307, 0.0], [0.0, 0.0, 36.834]], "elements": ["Ti", "Ti", "Ti", "Ti", "Ti", "Ti", "Ti", "Ti", "Ti", "Ti", "Ti", "Ti", "C", "C", "C", "C", "C", "C", "C", "C", "C", "C", "C", "C", "Ti", "Ti", "Ti", "Ti", "Ti", "Ti", "Ti", "Ti", "Ti", "Ti", "Ti", "Ti", "C", "C", "C", "C", "C", "C", "C", "C", "C", "C", "C", "C", "Ti", "Ti", "Ti", "Ti", "Ti", "Ti", "Ti", "Ti", "Ti", "Ti", "Ti", "Ti", "Al", "Al", "Al", "Al", "Al", "Al", "Al", "Al", "Al", "Al", "Al", "Al", "Ti", "Ti", "Ti", "Ti", "Ti", "Ti", "Ti", "Ti", "Ti", "Ti", "Ti", "Ti", "C", "C", "C", "C", "C", "C", "C", "C", "C", "C", "C", "C", "Ti", "Ti", "Ti", "Ti", "Ti", "Ti", "Ti", "Ti", "Ti", "Ti", "Ti", "Ti", "C", "C", "C", "C", "C", "C", "C", "C", "C", "C", "C", "C", "Ti", "Ti", "Ti", "Ti", "Ti", "Ti", "Ti", "Ti", "Ti", "Ti", "Ti", "Ti", "Al", "Al", "Al", "Al", "Al", "Al", "Al", "Al", "Al", "Al", "Al", "Al", "Ag", "Ag", "Ag", "Ag", "Ag", "Ag", "Ag", "Ag", "Ag", "Ag", "Ag", "Ag", "Ag", "Ag", "Ag", "Ag", "Ag", "Ag", "Ag", "Ag", "Ag", "Ag", "Ag", "Ag", "Ag", "Ag", "Ag", "Ag", "Ag", "Ag", "Ag", "Ag", "Ag", "Ag", "Ag", "Ag", "Ag", "Ag", "Ag", "Ag", "Ag", "Ag", "Ag", "Ag", "Ag", "Ag", "Ag", "Ag", "Ag", "Ag", "Ag", "Ag"], "positions_angstrom": [[-1.559, 6.211, 21.766], [-9.152, 8.858, 21.773], [-6.128, 8.845, 21.768], [-1.503, 0.881, 21.774], [-7.652, 6.181, 21.776], [-4.63, 6.153, 21.774], [-9.21, 14.176, 21.778], [-6.143, 3.52, 21.778], [-3.047, 3.501, 21.771], [-7.663, 11.532, 21.77], [-4.592, 11.483, 21.766], [-3.093, 8.85, 21.773], [-9.207, 12.392, 20.733], [-7.652, 9.744, 20.721], [-4.603, 9.727, 20.707], [-9.181, 7.083, 20.726], [-6.128, 7.071, 20.722], [-3.086, 7.072, 20.735], [-7.665, 4.417, 20.721], [-4.595, 4.398, 20.733], [-1.527, 4.423, 20.747], [-6.128, 12.376, 20.717], [-3.057, 1.757, 20.724], [-1.546, 9.733, 20.722], [-7.667, 13.269, 19.413], [-6.13, 10.613, 19.412], [-3.066, 10.613, 19.413], [-7.656, 7.96, 19.414], [-4.601, 7.955, 19.415], [-1.543, 7.964, 19.417], [-6.132, 5.297, 19.413], [-3.07, 5.299, 19.421], [-9.194, 10.619, 19.419], [-4.597, 2.645, 19.416], [-1.525, 2.652, 19.417], [-9.192, 5.308, 19.413], [-1.537, 6.19, 18.139], [-0.0, 3.54, 18.137], [-6.13, 8.844, 18.129], [-1.531, 0.886, 18.134], [-7.66, 6.19, 18.136], [-4.598, 6.185, 18.136], [-0.006, 8.845, 18.137], [-6.13, 3.534, 18.135], [-3.063, 3.536, 18.138], [-7.665, 11.5, 18.133], [-4.597, 11.497, 18.128], [-3.068, 8.842, 18.131], [-0.006, 7.077, 17.06], [-7.662, 9.73, 17.058], [-4.598, 9.728, 17.054], [0.001, 1.77, 17.059], [-6.129, 7.072, 17.058], [-3.067, 7.073, 17.06], [-7.663, 4.421, 17.058], [-4.598, 4.418, 17.06], [-1.533, 4.422, 17.063], [-6.132, 12.382, 17.057], [-3.063, 1.769, 17.058], [-1.534, 9.73, 17.058], [-7.663, 13.267, 14.768], [-6.13, 10.614, 14.766], [-3.064, 10.614, 14.767], [-7.66, 7.96, 14.768], [-4.597, 7.958, 14.767], [-1.534, 7.96, 14.768], [-6.128, 5.305, 14.768], [-3.065, 5.306, 14.769], [-0.003, 5.308, 14.768], [-4.597, 2.653, 14.767], [-1.532, 2.655, 14.768], [-0.001, 0.001, 14.768], [0.0, 7.076, 12.473], [-7.66, 9.729, 12.473], [-4.596, 9.729, 12.473], [0.0, 1.769, 12.473], [-6.128, 7.076, 12.473], [-3.064, 7.076, 12.473], [-7.66, 4.422, 12.473], [-4.596, 4.422, 12.473], [-1.532, 4.422, 12.473], [-6.128, 12.383, 12.473], [-3.064, 1.769, 12.473], [-1.532, 9.729, 12.473], [-1.532, 6.191, 11.401], [-0.0, 3.538, 11.401], [-6.128, 8.845, 11.401], [-1.532, 11.498, 11.401], [-7.66, 6.191, 11.401], [-4.596, 6.191, 11.401], [-0.0, 8.845, 11.401], [-6.128, 14.152, 11.401], [-3.064, 3.538, 11.401], [-7.66, 11.498, 11.401], [-4.596, 11.498, 11.401], [-3.064, 8.845, 11.401], [-7.66, 13.267, 10.104], [-6.128, 10.614, 10.104], [-3.064, 10.614, 10.104], [-7.66, 7.96, 10.104], [-4.596, 7.96, 10.104], [-1.532, 7.96, 10.104], [-6.128, 5.307, 10.104], [-3.064, 5.307, 10.104], [-0.0, 5.307, 10.104], [-4.596, 2.653, 10.104], [-1.532, 2.653, 10.104], [-0.0, 0.0, 10.104], [0.0, 7.076, 8.824], [-7.66, 9.729, 8.824], [-4.596, 9.729, 8.824], [0.0, 1.769, 8.824], [-6.128, 7.076, 8.824], [-3.064, 7.076, 8.824], [-7.66, 4.422, 8.824], [-4.596, 4.422, 8.824], [-1.532, 4.422, 8.824], [-6.128, 12.383, 8.824], [-3.064, 1.769, 8.824], [-1.532, 9.729, 8.824], [-1.532, 6.191, 7.735], [-0.0, 3.538, 7.735], [-6.128, 8.845, 7.735], [-1.532, 11.498, 7.735], [-7.66, 6.191, 7.735], [-4.596, 6.191, 7.735], [-0.0, 8.845, 7.735], [-6.128, 14.152, 7.735], [-3.064, 3.538, 7.735], [-7.66, 11.498, 7.735], [-4.596, 11.498, 7.735], [-3.064, 8.845, 7.735], [-7.66, 13.267, 5.5], [-6.128, 10.614, 5.5], [-3.064, 10.614, 5.5], [-7.66, 7.96, 5.5], [-4.596, 7.96, 5.5], [-1.532, 7.96, 5.5], [-6.128, 5.307, 5.5], [-3.064, 5.307, 5.5], [-0.0, 5.307, 5.5], [-4.596, 13.267, 5.5], [-1.532, 2.653, 5.5], [-0.0, 10.614, 5.5], [-3.968, 17.602, 24.244], [-3.463, 14.784, 24.302], [-2.788, 11.7, 24.2], [-1.793, 19.411, 24.202], [-1.127, 16.54, 24.346], [-7.004, 18.254, 24.177], [-6.203, 15.553, 24.158], [-5.474, 12.621, 24.19], [-4.789, 20.316, 24.164], [-0.755, 13.646, 24.262], [-9.075, 16.162, 24.144], [-8.184, 23.893, 24.175], [-7.618, 20.973, 24.221], [-3.572, 19.127, 26.575], [-2.889, 16.265, 26.613], [-2.265, 13.358, 26.591], [-1.49, 10.519, 26.54], [-0.73, 18.269, 26.583], [-6.412, 19.859, 26.564], [-5.716, 17.057, 26.545], [-5.072, 14.197, 26.571], [-4.348, 21.935, 26.568], [-9.241, 20.637, 26.607], [-8.568, 17.816, 26.548], [-7.848, 14.995, 26.521], [-7.138, 22.712, 26.555], [-3.136, 20.708, 28.877], [-2.429, 17.85, 28.877], [-1.722, 14.993, 28.877], [-1.015, 12.136, 28.877], [-0.308, 9.278, 28.877], [-5.964, 21.524, 28.877], [-5.257, 18.667, 28.877], [-4.55, 15.809, 28.877], [-3.843, 12.952, 28.877], [-8.792, 22.341, 28.877], [-8.085, 19.483, 28.877], [-7.378, 16.626, 28.877], [-6.671, 13.768, 28.877], [-4.078, 17.442, 31.23], [-3.371, 14.585, 31.23], [-2.664, 11.727, 31.23], [-1.957, 19.483, 31.23], [-1.25, 16.626, 31.23], [-6.907, 18.259, 31.23], [-6.2, 15.401, 31.23], [-5.492, 12.544, 31.23], [-4.786, 20.3, 31.23], [-0.543, 13.768, 31.23], [-9.028, 16.218, 31.23], [-8.321, 23.974, 31.23], [-7.614, 21.116, 31.23]]}, "work_of_adhesion_is_capped": "The calculated work to part is larger than the metal's own work of cohesion, so the work of adhesion is the latter. The work to part is the interface's, and a margin of under about 0.1 J/m² doesn't settle which would break first.", "run_times": ["search of a film's placings with PET-MAD (196 atoms): 55 s on 16 vCPUs (AMD EPYC).", "r²SCAN+rVV10 relaxation of a slab (196 atoms): 392 s on 60 vCPUs (Intel Xeon).", "r²SCAN+rVV10 relaxation of a slab, 4 runs (52 to 144 atoms): 64 to 645 s each on 16 vCPUs (AMD EPYC, Intel Xeon)."]}